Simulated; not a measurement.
{"series": "A molecule parts over two of the surface's atoms (the etchant: HF; the surface: hydroxylated α-Al₂O₃(1-102), with 4.1 terminal OH and 4.1 bridging OH per nm²; the atoms to which its halves are drawn: Al and OH)", "what_changes": "the proton's relay", "about": "These values are gathered from the members' own records, and the series may have further members that aren't given here. A pair of members is compared in the methods that have both. The methods disagree on it if two put it in opposite orders, each by more than any stated margin, and it's otherwise too close to tell if one is within that margin. Signs are counted likewise. A percentage is null where the mean size is within the margin. Agreement between methods doesn't show that they're right.", "quantities": [{"quantity": "the largest rise on the whole way from the reactants to the products, any desorption included, in eV", "methods_and_checks": ["Plane-wave PAW DFT on slabs in VASP 6.6.1, with no zero-point terms. A learned potential proposed the structures, r²SCAN+rVV10 converged them, and any other method is a single point on those. This sort of step hasn't been checked against measurements. Where 17 saddles from the same search were set against experiments, mostly for small molecules on silicon and metals, r²SCAN+rVV10's energy from the gas was off by 0.38 eV on average (70% of their mean size), and too low in 16. These checks, and any counts of repeated searches, are from calculations in our DFT code, another code. The quickest 26 of 28 steps that were searched afresh in both codes had the same sort of outcome, though in one a search found only a part of the path. Their r²SCAN+rVV10 barriers and other energies differed by a mean 0.018 eV (under 2%), and by at most 0.05 eV but for two reaction energies (0.13 and 0.28 eV), whose searches probably found different products. The other 2 weren't compared. RPBE has no dispersion term, so can put a state that dispersion binds, as it does a large adsorbed molecule, far too high. The methods' agreement is therefore also counted without it."], "members": [{"member": "HF", "note": "Its own record lists a doubt. Its path starts with one bond already parted, for which no saddle was located. It includes the relay's own desorption.", "r²SCAN+rVV10": 3.03, "HSE06-D3(BJ)": 2.73, "rev-vdW-DF2": 2.63, "RPBE": 1.46}, {"member": "H₂O", "note": "Only a later part of the step has a saddle."}, {"member": "NH₃", "note": "Only a later part of the step has a saddle."}, {"member": "none", "note": "No saddle was found. In r²SCAN+rVV10 its surface after the step lies 0.29 eV above the lowest product found, so a better way to the gas may need up to that much less.", "r²SCAN+rVV10": 1.85, "HSE06-D3(BJ)": 1.73, "rev-vdW-DF2": 1.65, "RPBE": 1.04}], "agreement": {"margin": 0.03, "all methods but RPBE": {"on_each_member's_sign": {"agree": 2, "disagree": 0}, "on_each_pair's_order": {"agree": 1, "disagree": 0}}, "all methods": {"on_each_member's_sign": {"agree": 2, "disagree": 0}, "on_each_pair's_order": {"agree": 1, "disagree": 0}}, "HSE06-D3(BJ) against r²SCAN+rVV10": {"on_each_member's_sign": {"agree": 2, "disagree": 0}, "on_each_pair's_order": {"agree": 1, "disagree": 0}, "mean_difference": -0.21, "mean_absolute_difference_as_percent_of_the_mean_size": 8.6, "mean_absolute_difference_in_changes_between_members_as_percent_of_their_mean_size": 15.3}, "rev-vdW-DF2 against r²SCAN+rVV10": {"on_each_member's_sign": {"agree": 2, "disagree": 0}, "on_each_pair's_order": {"agree": 1, "disagree": 0}, "mean_difference": -0.3, "mean_absolute_difference_as_percent_of_the_mean_size": 12.3, "mean_absolute_difference_in_changes_between_members_as_percent_of_their_mean_size": 16.9}, "RPBE against r²SCAN+rVV10": {"on_each_member's_sign": {"agree": 2, "disagree": 0}, "on_each_pair's_order": {"agree": 1, "disagree": 0}, "mean_difference": -1.19, "mean_absolute_difference_as_percent_of_the_mean_size": 48.8, "mean_absolute_difference_in_changes_between_members_as_percent_of_their_mean_size": 64.4}}}, {"quantity": "the reaction energy, in eV", "methods_and_checks": ["Plane-wave PAW DFT on slabs in VASP 6.6.1, with no zero-point terms. A learned potential proposed the structures, r²SCAN+rVV10 converged them, and any other method is a single point on those. This sort of step hasn't been checked against measurements. Where 17 saddles from the same search were set against experiments, mostly for small molecules on silicon and metals, r²SCAN+rVV10's energy from the gas was off by 0.38 eV on average (70% of their mean size), and too low in 16. These checks, and any counts of repeated searches, are from calculations in our DFT code, another code. The quickest 26 of 28 steps that were searched afresh in both codes had the same sort of outcome, though in one a search found only a part of the path. Their r²SCAN+rVV10 barriers and other energies differed by a mean 0.018 eV (under 2%), and by at most 0.05 eV but for two reaction energies (0.13 and 0.28 eV), whose searches probably found different products. The other 2 weren't compared. RPBE has no dispersion term, so can put a state that dispersion binds, as it does a large adsorbed molecule, far too high. The methods' agreement is therefore also counted without it. A relay comes back unchanged, so it can't change this energy. Any differences here only show which forms of the surface and the product each case's search found."], "members": [{"member": "HF", "note": "Its own record lists a doubt.", "r²SCAN+rVV10": -0.56, "HSE06-D3(BJ)": -0.52, "rev-vdW-DF2": -0.51, "RPBE": -0.61}, {"member": "H₂O", "note": "Its own record lists a doubt.", "r²SCAN+rVV10": -0.56, "HSE06-D3(BJ)": -0.51, "rev-vdW-DF2": -0.52, "RPBE": -0.62}, {"member": "NH₃", "note": "Its own record lists a doubt. It's to the lowest product found, which is at another bond or site than the path. The path's own is -0.28 eV in r²SCAN+rVV10.", "r²SCAN+rVV10": -0.56, "HSE06-D3(BJ)": -0.52, "rev-vdW-DF2": -0.51, "RPBE": -0.61}, {"member": "none", "note": "It's to the lowest product found, which is at another bond or site than the path. The path's own is -0.27 eV in r²SCAN+rVV10.", "r²SCAN+rVV10": -0.56, "HSE06-D3(BJ)": -0.52, "rev-vdW-DF2": -0.51, "RPBE": -0.61}], "agreement": {"margin": 0.03, "all methods but RPBE": {"on_each_member's_sign": {"agree": 4, "disagree": 0}, "on_each_pair's_order": {"agree": 0, "disagree": 0, "too_close_to_tell": 6}}, "all methods": {"on_each_member's_sign": {"agree": 4, "disagree": 0}, "on_each_pair's_order": {"agree": 0, "disagree": 0, "too_close_to_tell": 6}}, "HSE06-D3(BJ) against r²SCAN+rVV10": {"on_each_member's_sign": {"agree": 4, "disagree": 0}, "on_each_pair's_order": {"agree": 0, "disagree": 0, "too_close_to_tell": 6}, "mean_difference": 0.0425, "mean_absolute_difference_as_percent_of_the_mean_size": 7.6, "mean_absolute_difference_in_changes_between_members_as_percent_of_their_mean_size": null}, "rev-vdW-DF2 against r²SCAN+rVV10": {"on_each_member's_sign": {"agree": 4, "disagree": 0}, "on_each_pair's_order": {"agree": 0, "disagree": 0, "too_close_to_tell": 6}, "mean_difference": 0.0475, "mean_absolute_difference_as_percent_of_the_mean_size": 8.5, "mean_absolute_difference_in_changes_between_members_as_percent_of_their_mean_size": null}, "RPBE against r²SCAN+rVV10": {"on_each_member's_sign": {"agree": 4, "disagree": 0}, "on_each_pair's_order": {"agree": 0, "disagree": 0, "too_close_to_tell": 6}, "mean_difference": -0.0525, "mean_absolute_difference_as_percent_of_the_mean_size": 9.4, "mean_absolute_difference_in_changes_between_members_as_percent_of_their_mean_size": null}}}, {"quantity": "the adsorption energy, in eV", "methods_and_checks": ["Plane-wave PAW DFT on slabs in VASP 6.6.1, with no zero-point terms. A learned potential proposed the structures, r²SCAN+rVV10 converged them, and any other method is a single point on those. This sort of step hasn't been checked against measurements. Where 17 saddles from the same search were set against experiments, mostly for small molecules on silicon and metals, r²SCAN+rVV10's energy from the gas was off by 0.38 eV on average (70% of their mean size), and too low in 16. These checks, and any counts of repeated searches, are from calculations in our DFT code, another code. The quickest 26 of 28 steps that were searched afresh in both codes had the same sort of outcome, though in one a search found only a part of the path. Their r²SCAN+rVV10 barriers and other energies differed by a mean 0.018 eV (under 2%), and by at most 0.05 eV but for two reaction energies (0.13 and 0.28 eV), whose searches probably found different products. The other 2 weren't compared. RPBE has no dispersion term, so can put a state that dispersion binds, as it does a large adsorbed molecule, far too high. The methods' agreement is therefore also counted without it."], "members": [{"member": "H₂O", "note": "Its own record lists a doubt. Its path starts with one bond already parted, for which no saddle was located.", "r²SCAN+rVV10": -2.85, "HSE06-D3(BJ)": -2.65, "rev-vdW-DF2": -2.54, "RPBE": -1.55}, {"member": "NH₃", "note": "Its own record lists a doubt. Its path starts with one bond already parted, for which no saddle was located.", "r²SCAN+rVV10": -2.6, "HSE06-D3(BJ)": -2.52, "rev-vdW-DF2": -2.34, "RPBE": -1.44}], "agreement": {"margin": 0.03, "all methods but RPBE": {"on_each_member's_sign": {"agree": 2, "disagree": 0}, "on_each_pair's_order": {"agree": 1, "disagree": 0}}, "all methods": {"on_each_member's_sign": {"agree": 2, "disagree": 0}, "on_each_pair's_order": {"agree": 1, "disagree": 0}}, "HSE06-D3(BJ) against r²SCAN+rVV10": {"on_each_member's_sign": {"agree": 2, "disagree": 0}, "on_each_pair's_order": {"agree": 1, "disagree": 0}, "mean_difference": 0.14, "mean_absolute_difference_as_percent_of_the_mean_size": 5.1, "mean_absolute_difference_in_changes_between_members_as_percent_of_their_mean_size": 48.0}, "rev-vdW-DF2 against r²SCAN+rVV10": {"on_each_member's_sign": {"agree": 2, "disagree": 0}, "on_each_pair's_order": {"agree": 1, "disagree": 0}, "mean_difference": 0.285, "mean_absolute_difference_as_percent_of_the_mean_size": 10.5, "mean_absolute_difference_in_changes_between_members_as_percent_of_their_mean_size": 20.0}, "RPBE against r²SCAN+rVV10": {"on_each_member's_sign": {"agree": 2, "disagree": 0}, "on_each_pair's_order": {"agree": 1, "disagree": 0}, "mean_difference": 1.23, "mean_absolute_difference_as_percent_of_the_mean_size": 45.1, "mean_absolute_difference_in_changes_between_members_as_percent_of_their_mean_size": 56.0}}}]}